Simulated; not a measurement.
{"film": "amorphous In–Ga–Zn oxide (In:Ga:Zn = 1:3:2)", "defect": "one H in an oxygen vacancy", "method": "Plane-wave PAW DFT in VASP 6.6.1, with the potentials In_d, Ga_d_GW, Zn, O and H, at 450 eV, in a periodic amorphous cell of about 72 metal atoms, made self-consistent at the one k-point (¼, ¼, ¼). Each run begins with a rough one in PBEsol, which in a charged cell gives a BRMIX warning, as it starts from neutral atoms. Every run is a single point at a structure that r²SCAN relaxed in our DFT code, in a cell that a learned potential had quenched. A defect's structure is a minimum from a search about one site. It needn't be the lowest there, nor its charge the stable one. The cell has one defect for about 100 O, and a uniform background cancels any charge. Its O are matched to the perfect film's by the least movement, which also names any vacant site, and a distance from the defect is from the nearest of that site and its H. r²SCAN and LAK are meta-GGAs, and HSE06 is a screened hybrid. A shift is a core electron's binding energy, as XPS sees it, less its element's mean in the perfect cell. An initial-state shift has no hole, and is that of the depth of r²SCAN's 1s level, for the metals too. A shift with the hole comes from the cost in total energy of taking an electron from one atom's O 1s, In 3d, Ga 2p or Zn 2p shell and out of the cell, while the valence electrons relax, without spin, and the atoms and the other core electrons are held. That cost less the 1s level's depth is set against its mean over eight O, or two atoms of that metal, drawn at random from the perfect cell, and the difference is added to the initial-state shift. A defect's cell is aligned with the perfect one on the levels of the half of the atoms that lie furthest from the defect. The atoms described are any hydroxyl's O, the nearest metal to any H on metal and, where electrons are trapped, the nearby metal or pair of metals whose spheres gain most s electrons in r²SCAN. Beside an H, those must also match the metals that hold the electrons in our DFT code. If that leaves no O or no metal, the most changed one is added, which is that within 4 Å whose 1s level the defect moves most, up or down. In, Ga and Zn count as bonded to O within 2.65, 2.35 and 2.5 Å, and to H within 2.45, 2.2 and 2.25, and H to O within 1.3.", "film's_making": "The film is modelled by 8 cubic, periodic and stoichiometric cells of 168 atoms, with no surface and no hydrogen of their own. A learned potential cooled each from a melt, at 10 K/ps from 1,900 to 700 K, at no pressure. r²SCAN relaxed the cells to zero pressure, though a cube keeps a shear stress of about 1 GPa, and aged them: it put a vacancy (neutral, and +2) or a proton at each O, or a hydride beside each metal atom, relaxed, undid that and relaxed again, and kept any form that was over 0.04 eV lower with no O–O or metal–metal bond. A wider search can still find lower ones. A sputtered or ALD film isn't made so, and its structure may differ.", "known_errors": "An initial-state shift can have the wrong sign beside a defect: in our first 450 or so defects, r²SCAN's hole added 0.4 to 1.0 eV at a hydroxyl, and took 0.3 to 1.0 eV from a metal with trapped electrons, 0.2 ± 0.1 from a hydride's metal and 0.1 ± 0.2 from an O beside a vacancy. Beside a charged defect that was alone, with no free carriers, the shifts would be roughly 0.2 eV higher for each positive charge and lower for each negative one, which can be 100% of them, and that isn't added. The few drawn atoms leave the zero of the shifts with a hole unsure by about 0.04 eV, or 8% of a shift of 0.5 eV. In five defects' cells, a cutoff of 600 eV or four k-points moved r²SCAN's shifts by at most 0.01 eV, or 2% of their mean size. Between gases, such shifts were within about 5% of those of PySCF with all electrons, though each metal had only two or three gases. No larger cell was tried, and no second code has repeated a film.", "lab_check": "Against hydroxyls' measured O 1s shifts in eight crystalline hydroxides and oxyhydroxides, r²SCAN's were 14% (0.16 eV) off on average, mostly too small, which passes our bar of 25%. LAK's and HSE06's were 12% off. In amorphous InGaZnO₄, ZnGa₂O₄ and ZnAl₂O₄, seven separations of O 1s from a metal's line, less the same in that metal's own oxide, were 92% (0.23 eV) off in r²SCAN, which misses that bar, though the sources themselves scatter by 0.1 to 0.3 eV. The shifts of metal–metal bonds in GaSe and InSe had the right sign and were 33% too small, but are too few for a test. No shift at a vacancy or a hydride was checked.", "series": "XPS shifts: single H atoms in oxygen vacancies in amorphous In–Ga–Zn oxide (In:Ga:Zn = 1:3:2)", "cell": {"name": "cell 4, site 157", "atoms_with_no_defect": "In12 Ga36 Zn24 O96", "side_Å": 12.92, "film's_density_g/cm³": 5.48}, "charge": "−1", "hydrogen_is": "H on metal", "metals_about_the_vacant_site_in_the_perfect_film": "Ga3", "atoms_within_4_Å_of_the_defect_or_described_below,_by_their_numbers_in_this_cell,_xyz_in_Å": "the vacant site: -2.19 -2.76 1.47; H 167: 0.00 0.00 0.00; Ga 13: -1.17 -2.56 0.58; Ga 34: -1.27 0.86 -0.26; O 119: -1.23 -1.19 1.80; In 10: -2.84 -4.67 0.78; Zn 57: -1.77 -1.86 3.61; Ga 45: 0.18 -0.09 2.42; O 111: -0.53 2.17 -1.41; O 134: -3.23 -4.98 2.88; O 94: 0.54 -3.33 0.94; O 164: -2.50 -0.15 -1.35; O 155: 0.91 1.65 2.19; O 153: -0.92 -2.42 -1.29; O 157: 1.86 -0.83 2.13; O 99: -2.33 1.70 0.97; O 127: -0.80 -3.58 4.09; Ga 31: -1.41 -1.21 -2.57; O 137: -3.56 -2.19 4.28; Ga 39: -1.61 -5.14 3.67; O 88: -0.32 0.08 -3.32; Zn 66: 0.89 1.72 -2.74; O 142: 3.11 1.25 -0.08; Ga 43: 0.17 -5.11 0.88; O 93: -4.83 -4.52 0.17; O 90: -1.09 -5.40 -0.41; O 124: 2.23 0.08 -2.65; Zn 49: 2.28 -2.41 1.10; Zn 71: -5.45 -2.62 0.18; Ga 33: -5.18 -2.04 3.47; Ga 15: 3.44 -0.05 -1.32; In 3: 3.11 0.81 1.96; O 163: -0.52 -6.02 2.42; O 156: -5.93 -3.06 2.11; O 107: 3.40 -1.66 -0.44; O 103: -5.22 -0.78 0.20; Ga 42: 0.94 3.39 1.63; O 115: -0.62 -0.27 4.09", "about_this_form": ["Its H is bonded as at charge +1, and metals nearby trap the two further electrons. Except in Ga-rich films with no In, such forms nearly always lie over their site's form at +1 in HSE06, even with the Fermi level at the conduction edge."], "atoms": [{"line": "O 1s of atom 119", "is": "the most changed O within 4 Å", "neighbours_(and_how_many_O_each_metal_has)": "Ga at 1.84 Å (3 O), Ga at 1.89 Å (4 O), Zn at 2.01 Å (4 O)", "from_the_defect_Å": 1.87, "in_the_perfect_film": "Ga at 1.87 Å (4 O), Ga at 1.87 Å (4 O), Ga at 1.88 Å (4 O)", "moved_from_there_Å": 1.57, "initial-state_shift_in_r²SCAN_eV": -0.25, "of_which_the_change_from_the_perfect_film_eV": -0.83, "shift_with_the_hole_eV": {"r²SCAN": -0.48, "LAK": -0.53, "HSE06": -0.51}}, {"line": "Ga 2p of atom 34", "is": "the nearest metal to an H on metal", "neighbours": "O at 1.83, 1.89 and 1.93 Å; H at 1.55 Å; nearest metal Ga at 3.11 Å", "from_the_defect_Å": 1.55, "in_the_perfect_film": "O at 1.80, 1.87, 1.87 and 1.89 Å; nearest metal Ga at 3.05 Å", "moved_from_there_Å": 0.29, "initial-state_shift_in_r²SCAN_eV": -0.14, "of_which_the_change_from_the_perfect_film_eV": -0.23, "shift_with_the_hole_eV": {"r²SCAN": -0.25, "LAK": -0.25, "HSE06": -0.27}}, {"line": "In 3d of atom 10", "is": "a metal with a share of the trapped electrons", "neighbours": "O at 2.08, 2.16, 2.24 and 2.35 Å; nearest metal Ga at 2.70 Å", "from_the_defect_Å": 2.13, "in_the_perfect_film": "O at 2.04, 2.09, 2.09, 2.19 and 2.27 Å; nearest metal Ga at 3.10 Å", "moved_from_there_Å": 0.18, "s_electrons_gained_in_r²SCAN": 0.13, "initial-state_shift_in_r²SCAN_eV": 0.2, "of_which_the_change_from_the_perfect_film_eV": 0.02, "shift_with_the_hole_eV": {"r²SCAN": -0.23, "LAK": -0.22, "HSE06": -0.26}}, {"line": "Ga 2p of atom 13", "is": "a metal with a share of the trapped electrons", "neighbours": "O at 1.84, 1.89 and 1.91 Å; nearest metal In at 2.70 Å", "from_the_defect_Å": 1.37, "in_the_perfect_film": "O at 1.83, 1.83, 1.87 and 1.87 Å; nearest metal Ga at 3.00 Å", "moved_from_there_Å": 0.56, "s_electrons_gained_in_r²SCAN": 0.08, "initial-state_shift_in_r²SCAN_eV": -0.1, "of_which_the_change_from_the_perfect_film_eV": -0.04, "shift_with_the_hole_eV": {"r²SCAN": -0.62, "LAK": -0.67, "HSE06": -0.64}}], "other_atoms_within_4_Å": {"columns": "the atom (and its neighbours), its distance from the defect in Å, its initial-state shift in r²SCAN, and the change in that from the perfect film, in eV", "rows": ["Zn 57 (4 O) 2.36 0.12 0.07", "Ga 45 (4 O) 2.43 -0.01 -0.15", "O 111 (Ga2Zn) 2.64 -0.25 -0.44", "O 134 (InGaZn) 2.83 -0.37 -0.20", "O 94 (Ga2Zn) 2.84 -0.26 -0.40", "O 164 (Ga3) 2.85 0.33 -0.23", "O 155 (InGa2) 2.89 -0.05 -0.29", "O 153 (Ga2Zn) 2.89 -0.07 -0.27", "O 157 (InGaZn) 2.94 -0.29 -0.11", "O 99 (GaZn2) 3.04 -0.45 0.02", "O 127 (Ga2Zn) 3.08 0.03 0.01", "Ga 31 (5 O) 3.18 -0.25 -0.10", "O 137 (GaZn2) 3.18 -0.09 0.14", "Ga 39 (4 O) 3.30 -0.15 -0.09", "O 88 (Ga2Zn2) 3.34 -0.42 -0.09", "Zn 66 (5 O) 3.36 -0.47 -0.19", "O 142 (InGa2) 3.36 0.14 -0.14", "Ga 43 (4 O) 3.39 -0.21 -0.42", "O 93 (In2GaZn) 3.42 0.24 -0.14", "O 90 (InGaZn) 3.42 -0.51 -0.59", "O 124 (Ga2Zn) 3.46 -0.31 -0.06", "Zn 49 (4 O) 3.50 -0.29 -0.04", "Zn 71 (4 O) 3.50 0.53 0.04", "Ga 33 (4 O) 3.67 0.18 0.12", "Ga 15 (4 O) 3.69 -0.22 -0.07", "In 3 (5 O) 3.77 0.15 -0.14", "O 163 (Ga2Zn2) 3.79 0.49 -0.26", "O 156 (Ga2Zn) 3.81 0.18 0.01", "O 107 (Ga2Zn) 3.81 0.12 -0.06", "O 103 (Ga2Zn) 3.84 0.62 -0.01", "Ga 42 (4 O) 3.87 -0.11 -0.20", "O 115 (Ga2Zn) 3.95 -0.34 -0.61"]}, "initial-state_shifts_in_r²SCAN_of_the_cell's_95_O": {"mean_change_from_the_perfect_film_of_the_21_within_4_Å_eV": -0.22, "greatest_eV": {"here": 0.92, "at_the_same_sites_in_the_perfect_film": 0.98}, "number_over_+0.8_eV": {"here": 1, "at_the_same_sites_in_the_perfect_film": 1}}, "rough_addition_to_the_shifts_beside_the_defect_if_it_were_alone,_with_no_background_or_free_carriers,_as_a_point_charge_in_the_film's_calculated_static_permittivity_eV": -0.23, "mean_seconds_for_one_hole_on_16_vCPUs,_with_the_last_two_starting_from_r²SCAN's_orbitals": {"the start in PBEsol": 255, "r²SCAN": 414, "LAK": 441, "HSE06": 2748}, "run_times": ["r²SCAN ground state, with core levels and field gradients, in VASP, 2 runs (168 atoms): 617 to 820 s each on 16 vCPUs (Intel Xeon).", "single points with a core hole in r²SCAN, then LAK, then HSE06, in VASP, 4 runs (168 atoms): 3,369 to 5,078 s each on 16 vCPUs (AMD EPYC, Intel Xeon).", "LAK ground state, with core levels and field gradients, in VASP (168 atoms): 792 s on 16 vCPUs (Intel Xeon).", "HSE06 ground state, with core levels and field gradients, in VASP (168 atoms): 4,001 s on 16 vCPUs (AMD EPYC)."]}